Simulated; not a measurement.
{"formula": "Ca3In2As4", "space_group": "C2/c", "property": "electric field gradients and quadrupole couplings", "method": {"name": "r²SCAN+rVV10", "program": "dft", "known_error": "In our tests on 74 crystals, 83 quadrupole couplings of various elements lay typically 10% from the measured ones, and within 25% four times in five, though small ones can be far off."}, "notes": ["The gradients are for atoms at rest. Vzz is the tensor's principal value of largest size. A coupling is the size of eQVzz/h, for the isotope's tabulated quadrupole moment Q (Stone, IAEA, INDC(NDS)-0833, 2021). A site's number counts its element's sites in the structure's order.", "Spin–orbit coupling is left out, which can move the gradients at and beside In. In our tests it moved some heavy elements' by next to nothing, and Bi's in Bi₂Se₃ by over half.", "The remaining notes are on the crystal's structure and ground state.", "The gap in r²SCAN+rVV10 is typically 20 to 30% too narrow, by our tests."], "caution": "Some of these results are doubtful; see the notes after them.", "structure": {"cell": {"a": 13.192, "b": 10.346, "c": 6.996, "beta": 91.88}, "sites": [["Ca", "4e", 0, 0.0971, 0.25], ["Ca", "8f", 0.1231, 0.3771, 0.0083], ["In", "8f", 0.1983, 0.1246, 0.5962], ["As", "8f", 0.1041, 0.3359, 0.4596], ["As", "8f", 0.1459, 0.0994, 0.9501]], "relaxed_in": "r²SCAN+rVV10", "starting_structure": "a guess, made by putting other elements into another crystal's structure, and relaxing or resizing it with learned potentials"}, "values": {"sites": {"Ca1": {"Vzz_1e21_V_per_m2": -1.19, "asymmetry": 0.42, "isotope": "43Ca", "quadrupole_coupling_size_MHz": 1.18, "highest_NQR_line_MHz": 0.248}, "Ca2": {"Vzz_1e21_V_per_m2": 2.84, "asymmetry": 0.34, "isotope": "43Ca", "quadrupole_coupling_size_MHz": 2.8, "highest_NQR_line_MHz": 0.593}, "In": {"Vzz_1e21_V_per_m2": 1.92, "asymmetry": 0.72, "isotope": "115In", "quadrupole_coupling_size_MHz": 35.8, "highest_NQR_line_MHz": 5.71}, "As1": {"Vzz_1e21_V_per_m2": -10.8, "asymmetry": 0.21, "Vzz_axis": "at 83° to its shortest bond (to In)", "isotope": "75As", "quadrupole_coupling_size_MHz": 81.1, "highest_NQR_line_MHz": 40.8}, "As2": {"Vzz_1e21_V_per_m2": 11.9, "asymmetry": 0.88, "Vzz_axis": "at 40° to its shortest bond (to In)", "isotope": "75As", "quadrupole_coupling_size_MHz": 89.8, "highest_NQR_line_MHz": 50.4}}}, "ground_state": {"method": "r²SCAN+rVV10", "program": "dft", "energy_above_hull_meV_per_atom": 55, "magnetic_order": "none"}, "notes_on_the_results": {"notes": ["By Löwdin's projections, As1's p orbital along the axis of Vzz holds 1.51 electrons, and the two across it 1.28 each on average; As2's p orbital along the axis of Vzz holds 1.19 electrons, and the two across it 1.43 each on average. These counts move charge from anions to cations, so they compare only between sites with like neighbours, and to about 0.03 electron. In our tests such counts followed large changes of a gradient, but not always those of about 10%.", "Where the asymmetry is near 1, Vzz's sign and axis say little.", "The remaining notes are on the crystal's structure and ground state.", "The crystal lies 55 meV per atom above another structure of this formula, one from the Materials Project in space group Pnnm."]}, "run_times": {"this_property": ["r²SCAN+rVV10 single point with electric field gradients (18 atoms, 90 k-points): 20 s on 16 vCPUs (AMD EPYC).", "r²SCAN+rVV10 single point (18 atoms, 90 k-points): 23 s on 16 vCPUs (AMD EPYC).", "Together these used 11 vCPU-minutes."]}}